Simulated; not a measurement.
{"formula": "CaMg2Au4", "space_group": "Immm", "property": "plasma frequency and Fermi velocity", "method": {"name": "r²SCAN", "program": "The DFT code and BoltzTraP2 26.3.1", "known_error": "In our tests on 28 metals, its plasma frequencies missed the measured ones by 13% in the median and were mostly too high, most of all in the magnets Fe and FeSn, at 1.7 and 2.6 times the measured."}, "notes": ["BoltzTraP2 interpolated the bands from 1728 irreducible k-points. The sums over the Fermi surface are at 300 K, without spin–orbit coupling. The plasma frequency is Drude's, unscreened. All electrons are taken to have one mean free path λ, which isn't calculated. Correlations that make electrons heavier are left out."], "caution": "The crystal's structure or ground state is in some doubt; see the notes after the results.", "values": {"plasma_frequency_eV": 5.38, "rms_fermi_velocity_1e5_m_per_s": 8.78, "resistivity_times_mean_free_path_1e-16_ohm_m2": 15.9, "lowest_plasma_frequency_eV": 4.98, "highest_plasma_frequency_eV": 5.89, "resistivity_times_mean_free_path_along_best_axis_1e-16_ohm_m2": 13.0, "resistivity_times_mean_free_path_along_worst_axis_1e-16_ohm_m2": 19.6}, "structure": {"cell": {"a": 3.437, "b": 4.408, "c": 18.83}, "sites": [["Ca", "2a", 0, 0, 0], ["Mg", "4j", 0.5, 0, 0.3068], ["Au", "4i", 0, 0, 0.4274], ["Au", "4j", 0.5, 0, 0.163]], "relaxed_in": "r²SCAN", "starting_structure": "a calculated one from the Alexandria database"}, "ground_state": {"method": "r²SCAN", "program": "dft", "energy_above_hull_meV_per_atom": 50, "magnetic_order": "none"}, "notes_on_the_results": {"notes": ["The plasma frequency is 5.89 eV along b, 5.22 along c and 4.98 along a, with a root mean square of 5.38. On their own k-mesh, these sums have 0.29 states per eV and atom at the Fermi level.", "The resistivity times λ is 13.0 × 10⁻¹⁶ Ω m² along b, 16.4 along c and 19.6 along a, with a harmonic mean of 15.9.", "The remaining notes are on the crystal's structure and ground state.", "Another structure of this formula, one from Alexandria in space group I4/mmm, lies 45 meV per atom below the crystal."]}, "run_times": {"this_property": ["r²SCAN single point with band energies (7 atoms, 400 k-points, bands at 103 k-points): 12 s on 4 vCPUs (AMD EPYC).", "r²SCAN single point with band energies, 7 runs (7 atoms, 400 k-points): from 8 s (bands at 684 k-points) to 15 s (bands at 864 k-points) on 16 vCPUs (AMD EPYC), summing to 77 s.", "BoltzTraP2, band interpolation and Boltzmann transport, 4 runs (7 atoms, 5 bands): from 10 s (268 irreducible k-points) to 23 s (1,728 irreducible k-points) on 4 vCPUs (AMD EPYC), summing to 55 s.", "Together these used 25 vCPU-minutes."]}}